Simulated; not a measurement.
{"formula": "Li3Ce3PuS8", "space_group": "R-3m", "property": "relaxed structure and formation energy", "method": {"name": "r²SCAN", "program": "dft", "known_error": "On compounds of Pa to Cm in our tests, with or without rVV10, it missed over 50 measured formation enthalpies by 0.07 to 0.08 eV per atom and 147 volumes by 2.2% on average."}, "notes": ["A learned potential took the relaxation's first steps, and DFT finished it. No distortion of lower symmetry was looked for, except any that an order of spins or orbitals brings, so the crystal may be unstable against one.", "The values with spin–orbit coupling rest on a further run, with no atom moved and the spins started along c. All the others leave it out. With Pa to Cm we haven't tested the coupling's effect on the formation energy against measurement, and it can differ much between functionals and between programs.", "The hull is built from a list of measured and predicted phases of these elements, in the same method. Most of those were relaxed by a learned potential and then loosely by DFT, which in a few left the potential's cell as it was.", "In our tests the cohesive energies of Th to Cm missed by up to 1 eV per atom.", "The density takes Pu's mass number as 244.", "The states at the Fermi level are averaged over about 0.1 eV.", "A label such as S1 counts that element's sites, in the structure's order.", "The formation energy is relative to bcc Li, fcc Ce, distorted δ-Pu (not its usual form, antiferromagnetic in r²SCAN, unlike the real metal) and orthorhombic S₈.", "Our list of phases has no other structure of this formula, so none was compared.", "r²SCAN leaves the 4f electron of trivalent Ce at the Fermi level, which can make an insulator a metal. A partly filled 4f shell has several states in r²SCAN, and a calculation can end in one that is up to 0.1 eV per atom above the lowest.", "A partly filled 5f shell has several states in r²SCAN, and a calculation can end in one that is up to 0.1 eV per atom above the lowest, with another gap and another ranking of the magnetic orders.", "The moments on plutonium are the spins alone, without the orbital moment, which opposes the spin and is usually as large or larger. The real moments on plutonium, and their order, may be quite different, or they may vanish. With five 5f electrons plutonium's real moment is about 1 μB at most, and with six it is zero, so a larger spin here doesn't mean a larger real moment.", "Plutonium has no stable isotope, so this crystal is radioactive.", "r²SCAN can give a metal moments that are too large, or that the real one lacks, and can choose the wrong order.", "The moment on Ce is the spin alone, without the orbital moment, which opposes the spin and is usually larger."], "caution": "Some of these results are doubtful; see the notes after them.", "values": {"formation_energy_eV_per_atom": -2.004, "energy_above_hull_meV_per_atom": 49, "cohesive_energy_eV_per_atom": 4.91, "band_gap_eV": 0.0, "states_at_fermi_level_per_eV_per_atom": 0.92, "unenhanced_sommerfeld_coefficient_mJ_per_K2_per_mol_of_atoms": 2.17, "density_g_per_cm3": 4.41, "volume_Å3_per_atom": 23.65, "magnetic_order": "ferromagnetic", "kind_of_order_is_decided_in_this_method": false, "net_moment_μB_per_formula_unit": 7.0, "formation_energy_with_spin_orbit_eV_per_atom": -2.011, "band_gap_with_spin_orbit_eV": 0.0, "states_at_fermi_level_with_spin_orbit_per_eV_per_atom": 0.86, "dimensions_of_bonding": 3, "is_polar": false, "nearest_neighbours_Å": {"Pu–S": 2.73, "Li–S": 2.8, "Ce–S": 2.83}, "neighbours": {"Li": "6 S at 2.80 Å [LiS₆ octahedron, angles 86 to 94°]", "Ce": "6 S at 2.83 Å [CeS₆ octahedron, angles 83 to 97°]", "Pu": "6 S at 2.73 Å [PuS₆ octahedron, angles 87 to 93°]", "S1": "3 Li at 2.80 Å and 3 Ce at 2.83 Å", "S2": "1 Pu at 2.73 Å, 2 Li at 2.80 Å and 2 Ce at 2.83 Å"}, "shortest_distances_of_other_pairs_Å": {"Li–Ce": 3.86, "Li–Pu": 3.86}, "lowest_mixture_of_other_formulas": [{"formula": "Ce2PuS5", "space_group": "Pnma", "share_of_atoms": 0.533, "formation_energy_eV_per_atom": -2.238, "structure_is_by_analogy": true}, {"formula": "LiCeS2", "space_group": "Pnma", "share_of_atoms": 0.267, "formation_energy_eV_per_atom": -2.09, "structure_is_by_analogy": true}, {"formula": "Li2S", "space_group": "Fm-3m", "share_of_atoms": 0.2, "formation_energy_eV_per_atom": -1.511, "structure_is_from": "the Materials Project"}], "energy_above_that_mixture_meV_per_atom": 49}, "structure": {"cell": {"a": 8.194, "c": 18.297}, "sites": [["Li", "9d", 0.5, 0, 0.5], ["Ce", "9e", 0.5, 0, 0], ["Pu", "3a", 0, 0, 0], ["S", "6c", 0, 0, 0.2484], ["S", "18h", 0.1613, 0.8387, 0.0815]], "relaxed_in": "r²SCAN", "before_relaxation": {"source": "a calculated one from the Alexandria database", "space_group": "R-3m", "cell": {"a": 8.125, "c": 18.238}, "sites": [["Li", "9d", 0.5, 0, 0.5], ["Ce", "9e", 0.5, 0, 0], ["Pu", "3a", 0, 0, 0], ["S", "6c", 0, 0, 0.2478], ["S", "18h", 0.1632, 0.8368, 0.0812]]}}, "notes_on_the_results": {"notes": ["Opposed spins lay about as low or lower in the rougher runs, and that order may not have been relaxed in the structure by which parallel spins then gained, so the kind of order isn't decided.", "Through its 6 S, Li shares edges with 4 Li, 4 Ce and 2 Pu, and corners with 6 Ce. Through its 6 S, Ce shares edges with 4 Li, 4 Ce and 2 Pu, and corners with 6 Li. Through its 6 S, Pu shares edges with 6 Li and 6 Ce.", "Any gap is under 0.05 eV. Its Fermi level lies less than 0.1 eV below a gap of about 0.3 eV, with 1 hole between them for every 15 atoms. r²SCAN puts the filled 5f levels of plutonium too high and the empty ones too low, which can close a gap, and then makes its magnetic order unreliable."]}, "run_times": {"relaxation_and_ground_state": ["The learned potential PET-OMat, first guess at the structure, which DFT may not use (15 atoms): 7 s on 4 vCPUs (AMD EPYC).", "r²SCAN single point, 2 runs (15 atoms, spin-polarised): 76 s (3×3×3 k-mesh) and 95 s (4×4×4 k-mesh, light settings) on 4 vCPUs (Intel Xeon).", "r²SCAN single point, 18 runs (spin-polarised): from 24 s to 6.2 min (both of those: 15 atoms, 5×5×5 k-mesh, light settings) on 16 vCPUs (Intel Xeon), summing to 48 min.", "r²SCAN relaxation, 8 runs (15 atoms, spin-polarised): from 84 s (5×5×5 k-mesh, 2 steps) to 24 min (5×5×5 k-mesh, 7 steps) on 16 vCPUs (Intel Xeon), summing to 65 min.", "r²SCAN relaxation, 2 runs (15 atoms, 252 k-points, spin-polarised): 27 min (4 steps) and 30 min (6 steps) on 32 vCPUs (Intel Xeon).", "r²SCAN single point, with its SCF unconverged (15 atoms, 5×5×5 k-mesh, spin-polarised, light settings): 1.7 min on 16 vCPUs (Intel Xeon).", "r²SCAN relaxation, with its SCF unconverged (15 atoms, 252 k-points, spin-polarised): 3.8 min on 16 vCPUs (Intel Xeon).", "r²SCAN single point with band energies, 4 runs (15 atoms, 252 k-points, spin-polarised): from 3.5 min to 6.6 min (both of those: bands at 185 k-points) on 16 vCPUs (Intel Xeon), summing to 21 min.", "r²SCAN single point with density of states (15 atoms, 60 k-points, 480-point k-mesh for the density of states, spin-polarised): 1.7 min on 16 vCPUs (Intel Xeon).", "r²SCAN+SOC single point with density of states (15 atoms, 60 k-points, 480-point k-mesh for the density of states): 19 min on 16 vCPUs (Intel Xeon).", "Together these used 73 vCPU-hours."]}}